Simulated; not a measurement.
{"formula": "PbF2", "space_group": "Fm-3m", "property": "a first look at the phonon spectrum and its stability", "method": {"name": "harmonic phonons in a learned potential, starting from the crystal as relaxed in r²SCAN", "program": "the learned potential PET-MAD", "settings": {"potential": "PET-MAD"}, "run_in": "PET-MAD", "by_quantity": ["standard entropy: PET-MAD, harmonic, on a structure that the potential relaxed and DFT didn't, at 298 K", "heat capacity: PET-MAD, harmonic, at constant volume, on a structure that the potential relaxed and DFT didn't, at 298 K", "highest phonon at Γ without LO–TO splitting: PET-MAD, harmonic, on a structure that the potential relaxed and DFT didn't"], "in_general": "The potential, and not DFT, relaxes the crystal. Force constants come from moving each atom in a supercell. A potential has no electric fields or spins, so the LO–TO splitting is missing. In PET-MAD, 14 of 217 non-magnetic crystals known at room temperature have imaginary modes, and nine in ten of the stable ones' entropies lie within 8% of measured ones (CRC Handbook; Robie and Hemingway, 1995). The potential gives the forces, and no DFT is run. Our own scripts relax the crystal, and find the force constants and frequencies at the calculated wavevectors. phonopy interpolates, and the scripts sum over its modes."}, "notes": ["Harmonic phonons in the learned potential PET-MAD, which learned r²SCAN, from moving each atom in a supercell at least 16 Å across. The potential itself relaxed the crystal, to 17.35 Å³ per atom, and every value here is for that structure, which DFT didn't relax. The potential has no electric fields, so a polar insulator's LO–TO splitting is missing, and the top of its spectrum may be too low.", "Dispersion: every mode's frequency in cm⁻¹ along three lines from Γ, in the reciprocal axes of the conventional cell, up to the wave that doubles the primitive cell. A point with * is interpolated."], "structure": {"cell": {"a": 5.921}, "sites": [["Pb", "4a", 0, 0, 0], ["F", "8c", 0.25, 0.25, 0.25]], "relaxed_in": "r²SCAN", "starting_structure": "a measured one from the Crystallography Open Database"}, "values": {"has_no_imaginary_phonon_by_a_learned_potential": true, "lowest_optical_phonon_at_Γ_(negative_if_imaginary)_by_a_learned_potential_in_cm⁻¹": 111, "highest_phonon_at_Γ_without_the_LO_shift_by_a_learned_potential_in_cm⁻¹": 253, "lowest_phonon_among_the_waves_that_double_the_cell_(negative_if_imaginary)_by_a_learned_potential_in_cm⁻¹": 49, "most_imaginary_phonon_(negative_or_0_if_there_is_none)_by_a_learned_potential_in_cm⁻¹": 0, "top_of_the_phonon_spectrum_by_a_learned_potential_in_cm⁻¹": 318, "mean_phonon_frequency_by_a_learned_potential_in_cm⁻¹": 149, "ratio_of_the_lowest_phonon_gap's_upper_edge_to_its_lower_(1_if_there_is_no_gap)_by_a_learned_potential": 1, "zero-point_energy_by_a_learned_potential_in_meV_per_atom": 27.7, "vibrational_entropy_at_298_K_by_a_learned_potential_in_J/(K·mol_of_atoms)": 37.4, "harmonic_heat_capacity_at_298_K_by_a_learned_potential_in_J/(K·mol_of_atoms)": 23.7}, "notes_on_the_results": {"notes": ["Stability: no mode is imaginary at the wavevectors that were calculated, and the interpolation finds none between them, though it can miss a weak instability to a uniform strain.", "At Γ the optical modes are at 111 (×3) and 253 (×3) cm⁻¹. The whole spectrum's top is 318 cm⁻¹.", "On the zone's boundary, where a wave doubles the cell, the lowest mode at each point is 49 cm⁻¹ at L and 58 cm⁻¹ at X. The softest has 99% of its kinetic energy on Pb, and moves the atoms mostly across the wavevector. Pb moves furthest.", "The spectrum has no gap wider than 6 cm⁻¹.", "The mean frequency is 149 cm⁻¹. By element it is 78 for Pb and 185 for F. At 298 K the root-mean-square displacement along one axis is 0.102 Å for Pb and 0.135 Å for F.", "The zero-point energy is 27.7 meV per atom, and the vibrational free energy, with it, is −34 meV per atom at 298 K, −181 at 600 K and −435 at 1000 K. At 298 K the entropy is 37.4 and the heat capacity at constant volume 23.7 J/(K·mol of atoms), which is 95% of 3R. These leave out anharmonicity, thermal expansion and any part of the electrons or spins.", "Along (ζ, 0, 0), ζ = 0: 0 (×3), 111 (×3), 253 (×3); ζ = 1/4*: 24 (×2), 51, 125 (×2), 210, 241, 244 (×2); ζ = 1/2: 46 (×2), 94, 108 (×2), 201, 225 (×2), 297; ζ = 3/4*: 53 (×2), 113 (×2), 123, 142, 197 (×2), 318; ζ = 1: 58 (×2), 106, 133, 157 (×2), 158 (×2), 317.", "Along (ζ, ζ, 0), ζ = 0: as above; ζ = 1/4*: 29, 37, 70, 119, 137, 228, 237, 238, 260; ζ = 1/2: 49, 75, 103, 104, 141, 167, 207, 210, 295; ζ = 3/4*: 59, 85, 110, 126, 130, 153, 171, 181, 313; ζ = 1: 58 (×2), 106, 133, 157 (×2), 158 (×2), 317.", "Along (ζ, ζ, ζ), ζ = 0: as above; ζ = 1/8*: 20 (×2), 46, 117 (×2), 202, 246, 247 (×2); ζ = 1/4: 38 (×2), 82, 118 (×2), 211, 236 (×2), 296; ζ = 3/8*: 47 (×2), 102, 118 (×2), 173, 226 (×2), 305; ζ = 1/2: 49 (×2), 102, 127 (×2), 165, 218 (×2), 285."]}, "run_times": {"this_calculation": ["The learned potential PET-MAD, relaxation, and finite-displacement phonons in a supercell (192 atoms, 18 displacements): 19 s on 4 vCPUs (AMD EPYC).", "phonopy, phonon spectrum and thermal properties from given force constants (3 atoms): 2 s on 4 vCPUs (AMD EPYC).", "phonopy, phonon dispersion from given force constants (3 atoms): 2 s on 4 vCPUs (AMD EPYC).", "Together these used 92 vCPU-seconds."]}}